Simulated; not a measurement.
{"formula": "Sr3Ag2Bi4", "space_group": "C2/m", "property": "Bader charges", "method": {"name": "r²SCAN+rVV10, with Bader's analysis of the density", "program": "our DFT code", "known_error": "In our tests on over 100 crystals, our DFT code's and VASP's mean charges of an element differed by 0.01 e in the median, and by about 0.3 e at most, in perchlorates, where our DFT code's match a calculation with all the electrons."}, "notes": ["A Bader charge is not an oxidation state: in a salt it's usually smaller, and in an alloy it also counts how the atoms share the space.", "Our own script averages the atoms' charges, and gives any maximum of the density on a bond between two like atoms of a non-metal or metalloid to those atoms.", "Electrons between the atoms, as in an electride, count as an atom's unless the density has a maximum there.", "The values leave out spin–orbit coupling."], "caution": "The crystal's structure or ground state is in some doubt; see the notes after the results.", "structure": {"cell": {"a": 12.883, "b": 4.785, "c": 9.503, "beta": 107.19}, "sites": [["Sr", "2a", 0, 0, 0], ["Sr", "4i", 0.3753, 0, 0.3096], ["Ag", "4i", 0.2891, 0, 0.6044], ["Bi", "4i", 0.0797, 0, 0.3755], ["Bi", "4i", 0.2941, 0, 0.9161]], "relaxed_in": "r²SCAN+rVV10", "starting_structure": "a calculated one from the Alexandria database"}, "values": {"mean_charges_e": {"Sr": 1.38, "Ag": -0.28, "Bi": -0.9}, "mean_basin_volumes_Å3": {"Sr": 21.4, "Ag": 23.1, "Bi": 42.4}}, "ground_state": {"method": "r²SCAN+rVV10", "program": "our DFT code", "energy_above_hull_meV_per_atom": 72, "magnetic_order": "none"}, "notes_on_the_results": {"notes": ["The remaining notes are on the crystal's structure and ground state.", "The ground state's bands, in r²SCAN+rVV10, touch or overlap only slightly, and that functional can close a real gap."]}, "run_times": {"this_property": ["Our DFT code, r²SCAN+rVV10 single point with Bader charges (9 atoms, 384 k-points): 22 s on 16 vCPUs (AMD EPYC)."]}}